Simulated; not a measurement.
{"formula": "Hf3N4", "space_group": "Fd-3m", "property": "dielectric response", "method": {"name": "r²SCAN perturbation theory, at 0 K", "program": "dft", "known_error": "In our tests against measurements, in r²SCAN, electronic permittivities over 5, in transition metals' compounds, were typically 16% too high (12 crystals), and static ones over 40 were from 6 to 130% too high, the largest worst (8, mostly measured at room temperature)."}, "notes": ["In our tests on crystals that have gaps under 1.5 eV and no Pb or Bi, the electronic permittivity was up to 40% off.", "The indices and the reflectance, at normal incidence, hold well below the gap and above the vibrations, and the polarisability is by Clausius and Mossotti's relation.", "Tensors have x along a and y in the plane of a and b, and a Born tensor is that of the atom at its site's listed position, with a row for each direction of the field. An element's sites are numbered in the structure's order.", "The listed frequencies are harmonic, at Γ and transverse, with each degenerate set given once. Stability away from Γ wasn't calculated.", "The values leave out spin–orbit coupling.", "The remaining notes are on the crystal's structure and ground state.", "The gap in r²SCAN is typically 20 to 30% too narrow, by our tests."], "caution": "Some of these results are doubtful; see the notes after them.", "values": {"static_permittivity": 51.6, "electronic_permittivity": 8.0, "ionic_permittivity": 43.6, "refractive_index": 2.83, "principal_refractive_indices": [2.829, 2.829, 2.829], "birefringence": 0.0, "reflectance_below_the_gap": 0.228, "electronic_polarisability_Å3_per_formula_unit": 15.4, "static_permittivity_tensor": [[51.6, 0, 0], [0, 51.6, 0], [0, 0, 51.6]], "electronic_permittivity_tensor": [[8.0, 0, 0], [0, 8.0, 0], [0, 0, 8.0]], "born_charges_e": [{"site": "Hf1", "mean": 4.76}, {"site": "Hf2", "mean": 5.72, "tensor": [[5.72, 0.67, 0.67], [0.67, 5.72, 0.67], [0.67, 0.67, 5.72]]}, {"site": "N", "mean": -4.05, "tensor": [[-4.05, -0.32, -0.32], [-0.32, -4.05, -0.32], [-0.32, -0.32, -4.05]]}], "infrared_active_frequencies_cm-1": [124, 222, 261, 522], "permittivity_that_each_adds": [14.0, 10.3, 15.6, 3.72], "other_optical_frequencies_cm-1": [64, 136, 151, 288, 371, 434, 456, 534, 560, 657, 744, 818], "highest_polar_longitudinal_frequency_cm-1": 720}, "measured": ["Measured on Hf3N4 (amorphous): static permittivity 30 (film, grown by atomic layer deposition)."], "structure": {"origin_choice": 2, "cell": {"a": 9.042}, "sites": [["Hf", "8a", 0.125, 0.125, 0.125], ["Hf", "16d", 0.5, 0.5, 0.5], ["N", "32e", 0.2577, 0.2577, 0.2577]], "relaxed_in": "r²SCAN", "starting_structure": "a calculated one from the Alexandria database"}, "ground_state": {"method": "r²SCAN", "program": "dft", "energy_above_hull_meV_per_atom": 17, "magnetic_order": "none"}, "notes_on_the_results": {"notes": ["The k-mesh may be coarse for the vibrations. It wasn't refined further, since a small error in their forces would change the static permittivity by under 4%.", "The least direct gap is only 1.45 eV in r²SCAN, whose gaps are usually too narrow, so the electronic permittivity and the figures that grow with it may be too large. In our tests r²SCAN's ε∞ was 7% above measurement in GaAs, but 29% in Cu₂O, whose band edge has d states.", "Of the 43.6 that the ions add to the mean permittivity, 15.6 comes from the vibration at 261 cm⁻¹ (kinetic energy 59% N and 41% Hf), 14.0 from that at 124 cm⁻¹ (95% Hf) and 10.3 from that at 222 cm⁻¹ (69% Hf and 31% N). The polar vibrations' mean frequency, weighted by what each adds and taken over inverse squares, is 179 cm⁻¹.", "The lowest optical vibration's kinetic energy is 100% Hf, and the highest one's 100% N.", "The structure's symmetry forbids piezoelectricity.", "The remaining notes are on the crystal's structure and ground state.", "The crystal lies 17 meV per atom above another structure of this formula, one from OQMD in space group C2/m."]}, "run_times": {"this_property": ["r²SCAN DFPT Γ-point phonons, permittivity and Born charges with their ground state (14 atoms, 5×5×5 k-mesh, further k-points of its own for the field's response): 44 s on 16 vCPUs (AMD EPYC)."]}}